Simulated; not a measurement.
{"formula": "YPtSi3", "space_group": "P2/m", "property": "relaxed structure and formation energy", "method": {"name": "r²SCAN", "program": "dft", "known_error": "On alloys and other crystals with few anions or none in our tests, it missed measured formation enthalpies by 0.05 eV per atom and volumes by 1.5% on average. Its competing phases and elements may have used any of our builds. Put on one zero, their energies agreed within 0.13 meV per atom in nine of ten, but about one magnetic run in fifty ended in another state."}, "notes": ["A learned potential took the relaxation's first steps, and DFT finished it. No distortion of lower symmetry was looked for, except any that an order of spins or orbitals brings, so the crystal may be unstable against one.", "The values with spin–orbit coupling rest on a further run, with no atom moved. All the others leave it out.", "The hull is built from a list of measured and predicted phases of these elements, in the same method. Most of those were relaxed by a learned potential and then loosely by DFT, which in a few left the potential's cell as it was.", "In our tests the cohesive energies of 22 transition metals missed by 0.4 eV per atom on average, and a compound carries its elements' errors in proportion.", "The states at the Fermi level are averaged over about 0.1 eV.", "A label such as Si1 counts that element's sites, in the structure's order.", "The formation energy is relative to hcp Y (ferromagnetic in r²SCAN, unlike the real metal; the moments lower that metal by about 40 meV per Y atom), fcc Pt and diamond Si."], "values": {"formation_energy_eV_per_atom": -0.818, "energy_above_hull_meV_per_atom": 21, "cohesive_energy_eV_per_atom": 5.58, "band_gap_eV": 0.0, "states_at_fermi_level_per_eV_per_atom": 0.2, "unenhanced_sommerfeld_coefficient_mJ_per_K2_per_mol_of_atoms": 0.48, "density_g_per_cm3": 6.82, "volume_Å3_per_atom": 17.93, "magnetic_order": "none", "formation_energy_with_spin_orbit_eV_per_atom": -0.814, "band_gap_with_spin_orbit_eV": 0.0, "states_at_fermi_level_with_spin_orbit_per_eV_per_atom": 0.21, "dimensions_of_bonding": 3, "is_polar": false, "nearest_neighbours_Å": {"Si–Si": 2.34, "Pt–Si": 2.36, "Y–Si": 3.06}, "neighbours": {"Y": "10 Si at 3.06 to 3.48 Å and 4 Pt (2 at 3.09 and 2 at 3.22 Å)", "Pt": "5 Si at 2.36 to 2.44 Å and 4 Y (2 at 3.09 and 2 at 3.22 Å)", "Si1": "3 Si (1 at 2.35 and 2 at 2.63 Å), 2 Pt at 2.42 Å and 2 Y at 3.06 and 3.48 Å [2 more Si at 3.18 Å]", "Si2": "3 Si (1 at 2.34 and 2 at 2.63 Å), 2 Pt at 2.36 and 2.44 Å and 2 Y at 3.20 Å [2 more Si at 3.18 Å]", "Si3": "1 Pt at 2.37 Å, 2 Si at 2.40 Å and 6 Y (2 at 3.08, 2 at 3.09 and 2 at 3.10 Å)"}, "shortest_distances_of_other_pairs_Å": {"Y–Y": 4.0}, "lowest_mixture_of_other_formulas": [{"formula": "Y2Pt3Si5", "space_group": "Ibam", "share_of_atoms": 0.5, "formation_energy_eV_per_atom": -1.024, "structure_is_by_analogy": true}, {"formula": "Y2PtSi3", "space_group": "P6/mmm", "share_of_atoms": 0.3, "formation_energy_eV_per_atom": -1.089, "structure_is_by_analogy": true}, {"formula": "Si", "share_of_atoms": 0.2}], "energy_above_that_mixture_meV_per_atom": 21}, "structure": {"cell": {"a": 4.132, "b": 4.046, "c": 10.921, "beta": 100.84}, "sites": [["Y", "2m", 0.1693, 0, 0.3403], ["Pt", "2n", 0.3637, 0.5, 0.7773], ["Si", "2m", 0.472, 0, 0.1052], ["Si", "2n", 0.0685, 0.5, 0.1088], ["Si", "2n", 0.2788, 0.5, 0.5569]], "relaxed_in": "r²SCAN", "before_relaxation": {"source": "a calculated one from the Alexandria database", "space_group": "P2/m", "cell": {"a": 4.152, "b": 4.045, "c": 10.977, "beta": 100.82}, "sites": [["Y", "2m", 0.1696, 0, 0.3409], ["Pt", "2n", 0.3654, 0.5, 0.7766], ["Si", "2m", 0.4643, 0, 0.1043], ["Si", "2n", 0.065, 0.5, 0.1086], ["Si", "2n", 0.2789, 0.5, 0.5565]]}}, "notes_on_the_results": {"notes": ["Another structure of this formula, one built by analogy in space group Cmmm, lies 18 meV per atom above the crystal.", "No lower state came from starting with parallel spins."]}, "run_times": {"relaxation_and_ground_state": ["The learned potential PET-MAD, first guess at the structure, which DFT may not use (10 atoms): 12 s on 4 vCPUs (Intel Xeon).", "r²SCAN single point, 2 runs (10 atoms): 10 s (210 k-points, light settings) and 14 s (60 k-points, spin-polarised) on 4 vCPUs (AMD EPYC).", "r²SCAN single point, 3 runs (10 atoms): from 7 s (210 k-points, spin-polarised, light settings) to 10 s (480 k-points) on 16 vCPUs (AMD EPYC), summing to 25 s.", "r²SCAN relaxation (10 atoms, 243 k-points, 6 steps): 14 s on 16 vCPUs (AMD EPYC).", "r²SCAN single point with band energies (10 atoms, 240 k-points, bands at 349 k-points): 11 s on 16 vCPUs (AMD EPYC).", "r²SCAN single point with density of states (10 atoms, 112 k-points, 896-point k-mesh for the density of states): 8 s on 16 vCPUs (AMD EPYC).", "r²SCAN+SOC single point with density of states (10 atoms, 112 k-points, 896-point k-mesh for the density of states): 22 s on 16 vCPUs (AMD EPYC).", "Together these used 24 vCPU-minutes."]}}